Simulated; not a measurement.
{"formula": "K2CdP2O7", "space_group": "C2/c", "property": "Seebeck coefficient against doping and temperature", "of": {"carriers": "electrons"}, "method": {"name": "Boltzmann equation at a constant relaxation time, on r²SCAN's bands with spin–orbit coupling", "program": "The DFT code and BoltzTraP2 26.3.1", "known_error": "In our only tests with gaps over 1 eV in r²SCAN, on three oxides and TiCoSb, whose gaps reach 2.2 eV, it fell short of all 14 measured coefficients, typically by a third. Our checks add no k-points between the lines that a note describes, so a value can occasionally be off by several times what they show, above all where many bands cross near an edge, as in a supercell."}, "notes": ["Each mass is that of one parabolic band with as many electrons and the same conductivity or Seebeck coefficient.", "The values without an axis are for grains of all orientations side by side. In so low a symmetry the axes are the conductivity's principal ones, which are found anew at each doping and temperature.", "While one sign of carrier conducts, the coefficient depends on how the relaxation time changes with energy, and not on its length. The second set of values has scattering in proportion to the density of states, which in doped crystals missed measurements by more, nearly always falling short, and sometimes had the wrong sign.", "The highest power factor is sought among the dopings of 10¹⁷ to 10²¹ per cm³ that give the coefficient the carriers' own sign, and leave the Fermi level within 0.5 eV of the gap.", "Doping only moves the Fermi level in the static crystal's bands, which is crude at 10²¹ per cm³. Phonon drag and polarons are left out, and whether the crystal can be so doped or so heated isn't calculated.", "The remaining notes are on the crystal's structure and ground state.", "The gap in r²SCAN is typically 20 to 30% too narrow, by our tests."], "caution": "Some of these results are doubtful; see the notes after them.", "structure": {"cell": {"a": 9.766, "b": 5.56, "c": 12.806, "beta": 106.88}, "sites": [["K", "8f", 0.1497, 0.2073, 0.668], ["Cd", "4c", 0.25, 0.25, 0], ["P", "8f", 0.027, 0.2828, 0.3699], ["O", "4e", 0, 0.1554, 0.25], ["O", "8f", 0.1048, 0.4818, 0.8654], ["O", "8f", 0.1123, 0.0957, 0.4467], ["O", "8f", 0.1241, 0.3219, 0.1215]], "relaxed_in": "r²SCAN", "starting_structure": "a measured one from the Crystallography Open Database"}, "values": {"net_doping_per_cm3": [1e+18, 1e+19, 1e+20, 1e+21], "seebeck_coefficient_microvolt_per_K": {"300 K": [-409, -218, -71, null], "600 K": [-500, -304, -128, null], "900 K": [-553, -356, -170, null]}, "seebeck_coefficient_with_scattering_by_density_of_states_microvolt_per_K": {"300 K": [-364, -177, -46, null], "600 K": [-452, -257, -90, null], "900 K": [-503, -306, -126, null]}, "seebeck_coefficient_by_axis_microvolt_per_K": {"best conducting": {"300 K": [-410, -218, -72, null], "600 K": [-500, -305, -130, null], "900 K": [-555, -358, -173, null]}, "second": {"300 K": [-410, -218, -72, null], "600 K": [-500, -304, -129, null], "900 K": [-554, -357, -172, null]}, "third": {"300 K": [-409, -218, -71, null], "600 K": [-498, -302, -127, null], "900 K": [-549, -352, -166, null]}}, "conductivity_over_relaxation_time_1e18_per_ohm_m_s": {"300 K": [0.053, 0.53, 5.1, null], "600 K": [0.052, 0.51, 5.0, null], "900 K": [0.05, 0.5, 4.8, null]}, "conductivity_over_relaxation_time_by_axis_1e18_per_ohm_m_s": {"best conducting": {"300 K": [0.056, 0.56, 5.4, null], "600 K": [0.054, 0.54, 5.3, null], "900 K": [0.053, 0.53, 5.2, null]}, "second": {"300 K": [0.052, 0.52, 5.0, null], "600 K": [0.051, 0.51, 4.9, null], "900 K": [0.049, 0.49, 4.8, null]}, "third": {"300 K": [0.051, 0.51, 4.8, null], "600 K": [0.049, 0.49, 4.7, null], "900 K": [0.047, 0.47, 4.5, null]}}, "fermi_level_above_the_conduction_band_bottom_eV": {"300 K": [-0.06, 0.01, 0.14, null], "600 K": [-0.17, -0.05, 0.13, null], "900 K": [-0.3, -0.12, 0.1, null]}, "conductivity_mass_in_electron_masses": {"300 K": [0.53, 0.53, 0.56, null], "600 K": [0.55, 0.55, 0.57, null], "900 K": [0.57, 0.57, 0.58, null]}, "seebeck_mass_in_electron_masses": {"300 K": [0.52, 0.52, 0.53, null], "600 K": [0.52, 0.53, 0.53, null], "900 K": [0.53, 0.53, 0.53, null]}, "highest_power_factor_over_relaxation_time_1e10_W_per_m_K2_s": {"300 K": 3.0, "600 K": 8.2, "900 K": 14}, "doping_at_that_power_factor_per_cm3": {"300 K": 3e+19, "600 K": 9e+19, "900 K": 2e+20}, "seebeck_coefficient_at_that_power_factor_microvolt_per_K": {"300 K": -134, "600 K": -136, "900 K": -141}, "gap_of_these_bands_eV": 4.76}, "ground_state": {"method": "r²SCAN", "program": "dft", "energy_above_hull_meV_per_atom": 0, "magnetic_order": "none"}, "notes_on_the_results": {"notes": ["The bands have a gap of 4.76 eV, against a gap of 4.76 eV without spin–orbit coupling.", "The sums count the calculated bands' states within 1.2 eV of the band edges, with BoltzTraP2's limit on the Fermi function's argument (fd._FD_XMAX) set to 60. For the second set, our script finds the mean squared velocity at each energy in bins of 0.005 meV, on up to eight randomly shifted k-meshes.", "BoltzTraP2 interpolated the bands from 595 k-points that symmetry leaves distinct, and misses further points near the edges by about 1 meV. The crystal's lattice planes lie up to 12.3 Å apart, so each k-point near a band edge was put on a line of 16 across the zone, at right angles to those planes. As a check, the sums were repeated with lines of half as many, and with a Fourier series that is smoother from one line to the next, each time with other random shifts. That changes the given tables of Seebeck coefficients and conductivities by 1% or less, with a coefficient's size taken as at least 86 μV/K and at most 500.", "A null Seebeck coefficient at one doping is where the Fermi level would lie over 0.5 eV beyond the gap, which wasn't calculated."]}, "run_times": {"this_property": ["r²SCAN+SOC single point with band energies, 3 runs (24 atoms, 32 k-points): from 32 s (bands at 65 k-points) to 54 s (bands at 40 k-points) on 16 vCPUs, summing to 2.0 min.", "r²SCAN+SOC single point with band energies, 3 runs (24 atoms, 32 k-points, bands at 162 k-points): 2.0 to 4.2 min each on 16 vCPUs (Intel Xeon), summing to 9.3 min.", "BoltzTraP2, band interpolation and Boltzmann transport, 3 runs (24 atoms, 14 bands): from 28 s (303 irreducible k-points) to 33 s (595 irreducible k-points) on 4 vCPUs (AMD EPYC), summing to 90 s.", "Together these used 3.1 vCPU-hours."]}}